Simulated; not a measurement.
{"formula": "Mg2PtZn6", "space_group": "C2/m", "property": "plasma frequency and Fermi velocity", "method": {"name": "r²SCAN", "program": "The DFT code and BoltzTraP2 26.3.1", "known_error": "In our tests on 28 metals, its plasma frequencies missed the measured ones by 13% in the median and were mostly too high, most of all in the magnets Fe and FeSn, at 1.7 and 2.6 times the measured."}, "notes": ["BoltzTraP2 interpolated the bands from 8650 irreducible k-points. The sums over the Fermi surface are at 300 K, without spin–orbit coupling. The plasma frequency is Drude's, unscreened. All electrons are taken to have one mean free path λ, which isn't calculated. Correlations that make electrons heavier are left out."], "caution": "The crystal's structure or ground state is in some doubt; see the notes after the results.", "structure": {"cell": {"a": 8.903, "b": 4.977, "c": 6.531, "beta": 99.58}, "sites": [["Mg", "4i", 0.3339, 0, 0.9137], ["Pt", "2a", 0, 0, 0], ["Zn", "4i", 0.1925, 0, 0.3846], ["Zn", "8j", 0.0737, 0.2512, 0.6874]], "relaxed_in": "r²SCAN", "starting_structure": "a calculated one from the Alexandria database"}, "values": {"plasma_frequency_eV": 5.53, "rms_fermi_velocity_1e5_m_per_s": 8.37, "resistivity_times_mean_free_path_1e-16_ohm_m2": 14.3, "lowest_plasma_frequency_eV": 4.64, "highest_plasma_frequency_eV": 5.98, "resistivity_times_mean_free_path_along_best_axis_1e-16_ohm_m2": 12.2, "resistivity_times_mean_free_path_along_worst_axis_1e-16_ohm_m2": 19.8}, "ground_state": {"method": "r²SCAN", "program": "dft", "energy_above_hull_meV_per_atom": 67, "magnetic_order": "none"}, "notes_on_the_results": {"notes": ["The plasma frequency is 5.98 eV along b, 5.89 at 5° from c and 4.64 at 5° from the normal to the bc plane, with a root mean square of 5.53. On their own k-mesh, these sums have 0.26 states per eV and atom at the Fermi level.", "The resistivity times λ is 12.2 × 10⁻¹⁶ Ω m² along b, 13.0 along c and 19.8 normal to the bc plane, with a harmonic mean of 14.3.", "The remaining notes are on the crystal's structure and ground state.", "Started from a learned potential's guess instead, DFT relaxes the crystal into another form, with space group C2/m and 15.78 Å³ per atom, which is 6 meV per atom lower, and which the energy above the hull doesn't count."]}, "run_times": {"this_property": ["r²SCAN single point with band energies, 13 runs (9 atoms, 320 k-points): from 11 s (bands at 164 k-points) to 32 s (bands at 2,162 k-points) on 16 vCPUs (AMD EPYC), summing to 4.7 min.", "BoltzTraP2, band interpolation and Boltzmann transport, 4 runs (9 atoms, 4 bands): from 11 s (164 irreducible k-points) to 54 s (2,991 irreducible k-points) on 4 vCPUs (Intel Xeon), summing to 93 s.", "BoltzTraP2, band interpolation and Boltzmann transport (9 atoms, 4 bands, 8,650 irreducible k-points): 2.7 min on 32 vCPUs (Intel Xeon).", "Together these used 2.8 vCPU-hours."]}}